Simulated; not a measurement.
{"conductor": "Mo (bcc)", "boundary": "Σ13 (510)[001] symmetric tilt boundary", "disorientation_deg": 22.6, "guest": "F", "series": ["The resistance that guests add to the Σ13 (510)[001] symmetric tilt boundary of Mo (bcc)", "The resistance that F adds to conductors' grain boundaries"], "method": "Landauer transmission at zero bias between two semi-infinite perfect crystals, from plane-wave PAW DFT in our DFT code, in r²SCAN, PBEsol and LAK (the meta-GGA of Lebeda, Aschebrock and Kümmel), all on one structure. The junction's potential comes from a slab of 81 atoms, with about 15 Å or more of each crystal, k-points that span 38 Å or more, a Gaussian smearing of 0.1 eV and no search for lower electronic states. Each crystal's potential comes from a bulk run of its own. The plane waves fade out smoothly around 570 eV in r²SCAN, 510 eV in PBEsol and 570 eV in LAK. The conductance per area, G, is averaged over the electrons' energies at 300 K, with the atoms at rest, and is summed over 1,255 inequivalent k-points in r²SCAN, which the program refined. With G₁ and G₂ the perfect crystals' ballistic conductances, the specific resistance is 1/G − (1/G₁ + 1/G₂)/2, a formula that takes the arriving electrons' directions to be randomised. 1 fΩ m² is 10⁻¹⁵ Ω m². Those sizes and methods are of the cell with 3.95 guests per nm². The clean boundary has the same cutoffs, in its own repeat.", "structure_found_by": "The clean boundary is flat, ordered and at 0 K. 3,068 trials on interatomic potentials, ranked by the learned potential PET-MAD, proposed its forms. r²SCAN relaxed the best in a periodic bicrystal, whose boundaries are about 13 Å apart, and this is the lowest that ended soundly, or the simplest that ties with it. It was then set between two perfect crystals at r²SCAN's lattice, which were held at the offset of that bicrystal's grains, and r²SCAN relaxed the 20 Å between them again, in a slab with about 7 Å or more of each. At 1.32 guests per nm², a learned potential proposed the guest's sites, r²SCAN relaxed 11 of them, and the lowest sound one was taken. Each denser cell starts from that site in a smaller repeat, with no new search, so it needn't be the lowest form at its coverage, and whether it would form wasn't calculated. Every cell was relaxed as a bicrystal with guests at one of its two boundaries, whose grains could part and slide, and then between perfect crystals as the clean one was. The guests are an ordered array, and not a random one. The dilute guest had no moment over 0.1 μB, so no cell has spin.", "tests": "On 15 ordered grain boundaries in 11 conductors, 25 Å of each crystal in the slab changed the resistance by at most 0.5%. Relaxing a region about 10 Å thicker around each of those boundaries changed its resistance by at most 2%. As a second code, SIESTA with TBtrans repeated 200 of our smaller ordered boundaries in PBEsol, on the same structures and by the same formula. Of those, 95 had a guest, and 183 were drawn at random. It gave no result on 2 more. Our DFT code's whole resistance differed from SIESTA's by a median 1.3%, and by at most 20%. In seven null tests, in which the guest was the host's own atom in a shaken supercell, the resistance came within 1.5% of the clean boundary's, and our margin for a real change is twice that. Without the refined run, what the guests add in the main method moved by a median 0.2% of the clean boundary's resistance, and by at most 3%, in 51 cells of 19 cases. A null test at copper's coherent twin was then 3.6% off, so without that run the margin is 7% at a boundary that reflects under a tenth.", "lab_check": "We found no usable measurement of what a known amount of an impurity adds to a boundary's resistance. On elemental metals' clean boundaries this method missed its lab check, as in earlier studies, since real polycrystals resisted up to several times as much.", "the_dilute_site": {"about": "In r²SCAN, PBEsol and RPBE, on r²SCAN's structures, scaled to each method's lattice, at a fixed length and at 0 K. A negative energy favours the boundary over the guest's lowest site in the bulk. In 20 tests, twice the area moved such an energy by about 0.04 eV on average (3 to 6% of the mean size), and by 0.2 eV at most. The lab check above isn't of these energies.", "sort": "an added atom", "distance_from_the_boundary's_plane_A": 0.66, "segregation_energy_eV": {"r²SCAN": -2.95, "PBEsol": -2.81, "RPBE": -2.7}}, "by_coverage": [{"guests_per_nm2": 1.32, "guests'_spacing_along_their_rows_and_between_those_A": [9.3, 8.1], "doubts": ["Some of these results are doubtful; see the notes after them."], "results": {"r²SCAN": {"specific_resistance_fOhm_m2": 0.831, "conductance_per_fOhm_m2": 0.609, "perfect_crystal's_ballistic_conductance_per_fOhm_m2": 1.23, "percent_of_channels_reflected": 50.6, "program's_estimate_of_the_k_sum's_error_in_the_conductance_percent": 0.8}, "PBEsol": {"specific_resistance_fOhm_m2": 0.79, "conductance_per_fOhm_m2": 0.6344, "perfect_crystal's_ballistic_conductance_per_fOhm_m2": 1.27, "percent_of_channels_reflected": 50.1, "program's_estimate_of_the_k_sum's_error_in_the_conductance_percent": 0.8}, "LAK": {"specific_resistance_fOhm_m2": 0.884, "conductance_per_fOhm_m2": 0.5802, "perfect_crystal's_ballistic_conductance_per_fOhm_m2": 1.19, "percent_of_channels_reflected": 51.3, "program's_estimate_of_the_k_sum's_error_in_the_conductance_percent": 0.8}}, "clean_boundary's_specific_resistance_fOhm_m2": {"r²SCAN": 0.588, "PBEsol": 0.56, "LAK": 0.625}, "added_resistance_fOhm_m2": {"r²SCAN": 0.243, "PBEsol": 0.23, "LAK": 0.259}, "added_as_percent_of_the_clean": {"r²SCAN": 41, "PBEsol": 41, "LAK": 41}, "agreement": "All 3 methods with a value have it raise the resistance, by 41%.", "in_r²SCAN": {"guest's_neighbours_within_1.25_times_its_shortest_bonds_A": {"Mo": [2.12, 2.23, 2.24, 2.25]}, "widening_over_the_clean_boundary_A": 0.17, "grains'_slide_from_the_start_A": 0.02, "largest_change_in_a_distance_under_3.5_A_from_the_start_A": 0.06, "guest's_Bader_charge_e": -0.82}, "notes_on_the_results": {"doubts": ["In r²SCAN and PBEsol and LAK this cell or the clean one lacks the second, refined self-consistent run, so their difference is less sure."]}}, {"guests_per_nm2": 3.95, "guests'_spacing_along_their_rows_and_between_those_A": [3.2, 8.0], "doubts": ["Some of these results are doubtful; see the notes after them."], "results": {"r²SCAN": {"specific_resistance_fOhm_m2": 1.26, "conductance_per_fOhm_m2": 0.4825, "perfect_crystal's_ballistic_conductance_per_fOhm_m2": 1.24, "percent_of_channels_reflected": 60.9, "program's_estimate_of_the_k_sum's_error_in_the_conductance_percent": 0.8}, "PBEsol": {"specific_resistance_fOhm_m2": 1.18, "conductance_per_fOhm_m2": 0.5088, "perfect_crystal's_ballistic_conductance_per_fOhm_m2": 1.27, "percent_of_channels_reflected": 60.0, "program's_estimate_of_the_k_sum's_error_in_the_conductance_percent": 0.9}, "LAK": {"specific_resistance_fOhm_m2": 1.38, "conductance_per_fOhm_m2": 0.4516, "perfect_crystal's_ballistic_conductance_per_fOhm_m2": 1.2, "percent_of_channels_reflected": 62.2, "program's_estimate_of_the_k_sum's_error_in_the_conductance_percent": 0.9}}, "clean_boundary's_specific_resistance_fOhm_m2": {"r²SCAN": 0.588, "PBEsol": 0.56, "LAK": 0.625}, "added_resistance_fOhm_m2": {"r²SCAN": 0.675, "PBEsol": 0.618, "LAK": 0.752}, "added_as_percent_of_the_clean": {"r²SCAN": 115, "PBEsol": 110, "LAK": 120}, "agreement": "All 3 methods with a value have it raise the resistance, by 110% to 120%.", "in_r²SCAN": {"guest's_neighbours_within_1.25_times_its_shortest_bonds_A": {"Mo": [2.16, 2.21, 2.21, 2.23]}, "widening_over_the_clean_boundary_A": 0.45, "grains'_slide_from_the_start_A": 0.16, "largest_change_in_a_distance_under_3.5_A_from_the_start_A": 0.48, "guest's_Bader_charge_e": -0.81}, "notes_on_the_results": {"doubts": ["In r²SCAN and PBEsol and LAK this cell or the clean one lacks the second, refined self-consistent run, so their difference is less sure."]}}], "the_boundary": {"about": "In r²SCAN, for the clean boundary in the periodic bicrystal. A bond joins atoms within 3.8 Å. An atom is disturbed if its neighbours lie, as a root mean square, over a tenth of the shortest bond from their places in either grain.", "lattice_constants_A": [3.151, 3.151, 3.151], "energy_J_m2": 1.951, "excess_volume_A3_per_A2": 0.21, "repeat's_area_A2": 25.3, "the_boundary's_plane_is": "a mirror", "disturbed_atoms_per_nm2": 23.7, "net_bonds_missing_per_nm2": 11.9, "shortest_distances_A": {"bicrystal": {"Mo–Mo": 2.54}, "bulk": {"Mo–Mo": 2.73}}}, "structure_at_3.95_guests_per_nm2": {"guest's_place_among_the_atoms_between_counted_from_0": 15, "repeat_in_the_plane_A": [[3.1508, 0.0, 0.0], [-1.5754, 8.0329, 0.0]], "lower_crystal": {"fills_the_heights_below_A": 3.196, "vectors_A": [[3.1508, 0.0, 0.0], [1.5754, 8.0329, 0.0], [0.0, -3.0896, 0.6179]], "atoms_A": [["Mo", 1.574, 0.003, 6.594]]}, "atoms_between_A": [["Mo", -0.002, 7.415, 3.507], ["Mo", -0.002, 4.324, 4.119], ["Mo", -0.002, 1.231, 4.741], ["Mo", 1.574, 6.179, 5.366], ["Mo", 1.574, 3.096, 5.975], ["Mo", 1.573, 0.004, 6.6], ["Mo", -0.002, 4.952, 7.22], ["Mo", -0.002, 1.851, 7.819], ["Mo", 1.573, 6.795, 8.467], ["Mo", 1.573, 3.692, 9.043], ["Mo", 1.573, 0.594, 9.684], ["Mo", -0.002, 5.591, 10.322], ["Mo", -0.002, 2.485, 10.839], ["Mo", 1.573, 7.384, 11.613], ["Mo", 1.573, 4.308, 12.052], ["F", -0.003, 1.319, 12.662], ["Mo", -0.003, 5.992, 13.429], ["Mo", 1.573, 1.087, 14.2], ["Mo", 1.572, 4.183, 14.752], ["Mo", 1.573, 7.281, 15.274], ["Mo", -0.003, 2.31, 15.934], ["Mo", -0.003, 5.401, 16.554], ["Mo", 1.572, 0.458, 17.184], ["Mo", 1.572, 3.558, 17.812], ["Mo", 1.572, 6.647, 18.379], ["Mo", -0.003, 1.705, 19.018], ["Mo", -0.003, 4.795, 19.641], ["Mo", -0.003, 7.879, 20.258], ["Mo", 1.572, 2.937, 20.882], ["Mo", 1.572, 6.025, 21.49], ["Mo", -0.003, 1.08, 22.112], ["Mo", -0.003, 4.171, 22.731], ["Mo", -0.003, 7.261, 23.344]], "upper_crystal": {"fills_the_heights_above_A": 23.656, "vectors_A": [[-3.1508, 0.0, 0.0], [-1.5754, -8.0329, 0.0], [0.0, 3.0896, 0.6179]], "atoms_A": [["Mo", 1.572, -0.151, 20.257]]}}, "run_times": ["r²SCAN relaxation between two leads, in our DFT code (54 atoms): 13 s on one H200.", "r²SCAN relaxation of a bicrystal and its third vector, in our DFT code, 2 runs (126 to 127 atoms): 124 to 154 s each on 32 vCPUs (AMD EPYC, Intel Xeon).", "r²SCAN relaxation between two leads, in our DFT code (157 atoms): 28 s on one H100.", "r²SCAN transmission in our DFT code, 3 runs (80 to 235 atoms): 59 to 447 s each on one H100.", "PBEsol transmission in our DFT code, 2 runs (81 to 235 atoms): 106 to 382 s each on one H100.", "LAK transmission in our DFT code, 2 runs (81 to 235 atoms): 129 to 472 s each on one H100.", "PBEsol transmission in our DFT code (80 atoms): 377 s on 32 vCPUs (AMD EPYC).", "LAK transmission in our DFT code (80 atoms): 962 s on 32 vCPUs (AMD EPYC 9755).", "r²SCAN relaxation of a bicrystal and its third vector, in our DFT code, 2 runs (42 to 43 atoms): 98 to 194 s each on 16 vCPUs (Intel Xeon).", "r²SCAN relaxation between two leads, in our DFT code (55 atoms): 130 s on 32 vCPUs (AMD EPYC 9755)."]}